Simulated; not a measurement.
{"step": "SiH2I2* → SiHI2* + H*", "covered_by": "CH2CHCH2*, 4 in the cell, or 2.5 a nm²", "face": "IrSi(011)", "about": "Part of a network of reactions for the thermal atomic layer deposition of IrSi on itself. The slab was cut from the crystal at rev-vdW-DF2's lattice (a = 5.556, b = 3.295, c = 6.265 Å), and is 7.4 Å thick, with its lowest 50% of atoms held and Si outermost. In rev-vdW-DF2 it had the lowest surface energy, by only 1 to 3%, of 38 endings of 9 low-index faces that aren't polar, each in its smallest cell, at chemical potentials midway between those of the film's equilibria with its two neighbouring solids. In rev-vdW-DF2's tests of this slab with Cl, CO and an adatom, a finer k-mesh than the energies' moved an energy of adsorption by up to 0.03 eV (1.6%), and more held layers by 0.07 eV (4.1%), where the percentages are of those energies' mean size.", "method": "Plane-wave PAW DFT in our DFT code. rev-vdW-DF2 made the structures and vibrations, from starts that learned potentials proposed, and r²SCAN+rVV10, optB88-vdW and RPBE are single points on those structures. optB88-vdW is close kin to rev-vdW-DF2, so their agreement shows little. RPBE has no dispersion, so it binds large fragments too weakly, to the slab and to each other. A star marks what is adsorbed. Energies are electronic, with no zero-point energy unless they say so. PET-MAD ran with D3 dispersion. The slab is Ir48Si48, with its lowest 48 atoms held, in a cell of 1.57 nm² by 25 Å, with a dipole correction. Its k-mesh is 2×2 shifted for structures and 2×2 shifted for energies, which are extrapolated from a Gaussian smearing of 0.2 eV. Each energy had a search for lower electronic states. rev-vdW-DF2's also tested for a magnet, and the other methods have spin only where it found one. In a bond or a structure the slab's atoms are marked (s) and the layer's (l), and z is from the slab's highest atom under the layer alone. Atoms count as bonded within 1.22 times the sum of their covalent radii plus 0.1 Å, and hollows of different stacking aren't told apart. Wavenumbers are with the slab held still, so by the reduced mass the stretch of a bond to one of its atoms is too low, by up to about half where that atom is much the lighter. The layer is held still too, so the stretch of a heavy atom's bond to one of its light atoms can be several times too low. The layer's copies are spectators, and whatever the equation names is added to them. Every structure has that same count, which stay whole on the slab but are arranged anew, and its energy is taken against the layer alone, as its own search arranged it, which needn't be the lowest way. What is added can squeeze the spectators into the rest of a small cell, which can cost more than on a wide face at this coverage. Only a metal atom that is added, bare or in a complex, may bond to spectators, and not if one of its ligands is their like. Any other bond to one counts as another species, and so as another step. Whether such a layer would form, or last at a process's temperature, isn't tested here. Each reactant and product is at its lowest found, in a cell of its own with the whole layer. But SiH2I2* was sought by landing the free molecule, so a lower form may lie behind a barrier. A path may pass through such a form, and the values still count from the given one.", "the_layer_alone_in_rev-vdW-DF2": {"copies_by_their_bonds": {"C to 1 Ir; C to 1 Si (×2)": 4}}, "search": "The learned potential PET-MAD began 18 scans and 40 guesses with the bonds half made, tried tops in 64 further arrangements of the spectators, and refined the lowest. DFT tried 2 of its lowest paths, and a lower one may exist. Moves between sites, of the spectators too, are taken to be faster than the step.", "known_errors": ["Against 15 barriers of small molecules on Ru, Rh, Ir and NiAl, derived from measurements (three are those of functionals that match molecular beams, one of them RPBE), the mean absolute error was 0.41 eV (46% of the mean size) in rev-vdW-DF2, 0.50 (55%) in r²SCAN+rVV10, 0.35 (39%) in optB88-vdW and 0.16 (18%) in RPBE. On average rev-vdW-DF2 put the 7 from the gas 0.56 eV (77%) too low, the 5 splittings on the surface 0.29 eV (31%) too low and the 3 recombinations 0.28 eV (22%) too high. In rev-vdW-DF2, 29 differences between them of over 0.2 eV (0.87 on average) were 58% off, and 86% had the right sign. So rev-vdW-DF2 missed our pass mark (0.2 eV and 25%, with differences under 50% off and 85% right in sign). RPBE met it. Trends between faces are barely tested. No measured case had a halogen, a precursor or a large ligand, or was on Mo or a silicide.", "That check is of clean faces. Among spectators only two values were checked, water's binding among O on Ru and CO's barrier to burning among O on Rh (with 0.44 of a layer, against the measured 0.5), and the mean absolute error was 0.18 eV (20% of the mean size) in rev-vdW-DF2, 0.33 (37%) in r²SCAN+rVV10, 0.18 (21%) in optB88-vdW and 0.27 (30%) in RPBE. These are too few for a pass.", "A lower arrangement may exist. A fragment that is no step's reactant has seldom had such a start.", "Of 161 random states and tops on covered faces, a search twice as long from another seed found one lower by over 0.1 eV for 29 (18%), by 1.12 eV at most, and only a higher one for 25. It found one for 1 of the 2 that had none.", "In 14 random cases with no spin in the narrower cells, VASP's r²SCAN+rVV10 gave the saddles' heights over their two ends within 0.008 eV of this program's on average (1.0% of their mean size), and 0.04 eV at worst."], "outcome": "The top is a saddle that was converged on DFT's forces, with a negative curvature along its mode. DFT relaxations from its two sides gave the structures before and after it. Those could stop at 0.05 eV/Å, so either may be a shelf and no true minimum.", "top_above_the_reactants_eV": {"covered": {"rev-vdW-DF2": 0.28, "r²SCAN+rVV10": 0.31, "optB88-vdW": 0.3, "RPBE": 0.84, "range": "0.56 eV, 129% of their mean size (0.03 eV without RPBE)"}, "clean": {"rev-vdW-DF2": 0.02, "r²SCAN+rVV10": 0.02, "optB88-vdW": 0.07, "RPBE": 0.0}}, "top_above_the_free_molecule_eV": {"covered": {"rev-vdW-DF2": -0.18, "r²SCAN+rVV10": -0.18, "optB88-vdW": -0.3, "RPBE": 1.12, "range": "1.42 eV, 319% of their mean size (0.12 eV without RPBE)", "signs": "differ, but only by RPBE's"}, "clean": {"rev-vdW-DF2": -0.73, "r²SCAN+rVV10": -0.83, "optB88-vdW": -0.72, "RPBE": 0.25}}, "top_above_the_products_eV": {"covered": {"rev-vdW-DF2": 2.06, "r²SCAN+rVV10": 2.28, "optB88-vdW": 1.94, "RPBE": 1.98, "range": "0.34 eV, 16% of their mean size (0.34 eV without RPBE)"}, "clean": {"rev-vdW-DF2": 1.76, "r²SCAN+rVV10": 2.08, "optB88-vdW": 1.58, "RPBE": 1.57}}, "reaction_energy_eV": {"covered": {"rev-vdW-DF2": -1.78, "r²SCAN+rVV10": -1.97, "optB88-vdW": -1.64, "RPBE": -1.14, "range": "0.83 eV, 51% of their mean size (0.33 eV without RPBE)", "signs": "agree"}, "clean": {"rev-vdW-DF2": -1.74, "r²SCAN+rVV10": -2.06, "optB88-vdW": -1.51, "RPBE": -1.57}}, "rise_of_the_top_from_the_clean_face_eV": {"rev-vdW-DF2": 0.55, "r²SCAN+rVV10": 0.65, "optB88-vdW": 0.42, "RPBE": 0.87, "range": "0.45 eV, 72% of their mean size (0.23 eV without RPBE)", "signs": "agree"}, "rates": {"about": "By transition-state theory, at kT/h over the highest in free energy of the top and the two sides, with no tunnelling, diffusion or count of equivalent paths. Where two fragments meet, a constant is per site, and is to be multiplied by both coverages. The adsorbate's atoms vibrate harmonically on a rigid slab, with imaginary modes and those under 50 cm⁻¹ raised to that, which understates the entropy of what is loosely bound. They leave out the layer's own vibrations and the entropy of its arrangements.", "°C": [200, 300, 400], "forward": {"rev-vdW-DF2_zero_point_change_to_the_top_eV": -0.05, "rev-vdW-DF2_prefactor_over_the_top_at_300_°C_per_s": "8.6e+11", "log10_rate_constant_per_s": {"rev-vdW-DF2": [9.5, 9.9, 10.2], "r²SCAN+rVV10": [9.2, 9.7, 10.0], "optB88-vdW": [9.3, 9.8, 10.1], "RPBE": [3.5, 5.0, 6.0], "range": [6.0, 4.9, 4.2], "range_without_RPBE": [0.3, 0.2, 0.2]}}, "backward": {"rev-vdW-DF2_zero_point_change_to_the_top_eV": -0.01, "rev-vdW-DF2_prefactor_over_the_top_at_300_°C_per_s": "6.2e+12", "log10_rate_constant_per_s": {"rev-vdW-DF2": [-9.1, -5.3, -2.6], "r²SCAN+rVV10": [-11.5, -7.2, -4.3], "optB88-vdW": [-7.8, -4.2, -1.7], "RPBE": [-8.3, -4.6, -2.0], "range": [3.7, 3.0, 2.6], "range_without_RPBE": [3.7, 3.0, 2.6]}}, "from_the_gas": {"about": "Of an ideal gas that is trapped at every collision, and then either leaves or takes this step, on 15 sites a nm². It assumes a free way to where the path begins, which may be a ready hole in the layer, so the real chance may be orders of magnitude lower.", "collisions_per_site_and_s_at_10_Pa": [4800.0, 4400.0, 4000.0], "log10_chance_per_collision_if_the_way_in_is_free": {"rev-vdW-DF2": [-3.1, -3.3, -3.4], "r²SCAN+rVV10": [-3.1, -3.3, -3.4], "optB88-vdW": [-1.8, -2.2, -2.5], "RPBE": [-17.0, -14.8, -13.2], "range": [15.2, 12.6, 10.7], "range_without_RPBE": [1.3, 1.1, 0.9]}}}, "in_rev-vdW-DF2": {"apart": {"SiH2I2*": "it lies clear of the slab", "H*": "H to 1 Ir", "SiHI2*": "Si to 2 Ir; H to 1 Ir; I to 1 Si"}, "along_the_path": {"before": {"eV_against_the_top_on_the_structures_mesh": -0.29, "parting_Si2–H3_Å": 1.49, "bonded": "it lies clear of the slab"}, "top": {"eV_against_the_top_on_the_structures_mesh": 0.0, "parting_Si2–H3_Å": 1.65, "bonded": "H to 1 Ir"}, "after": {"eV_against_the_top_on_the_structures_mesh": -0.78, "parting_Si2–H3_Å": 2.48, "bonded": "Si to 1 Ir; H to 2 Ir"}}, "at_the_top": {"bonds_to_the_slab_Å": {"H3–Ir(s)": [1.78]}, "own_bonds_Å": {"I1–Si2": 2.51, "Si2–H3": 1.65, "Si2–H4": 1.48, "Si2–I5": 2.49}, "bader_charge_e": -0.02, "bader_charges_e": {"I1": -0.43, "Si2": 1.89, "H3": -0.41, "H4": -0.61, "I5": -0.45}, "work_function_eV": {"the_layer_alone": 4.29, "with_it": 4.58}, "wavenumbers_cm-1": "35i 33 45 50 56 80 153 266 344 433 660 722 1079 1193 2196", "to_the_nearest_spectators_Å": ["I1–H(l) 2.93", "I1–H(l) 2.93", "I5–H(l) 2.97"], "structure_Å": "I1 0.00 0.00 3.94; Si2 -1.40 -1.53 2.53; H3 -0.74 -1.89 1.06; H4 -2.75 -0.94 2.60; I5 -1.53 -3.60 3.90; Ir(s) -1.59 -1.66 -0.49; H(l) -0.26 2.48 2.40; H(l) 1.48 -1.85 2.21; H(l) 0.48 -5.00 2.22"}}, "notes": ["SiH2I2* is bound differently on the clean face (I to 1 Si), so the two faces' values are of unlike states.", "In RPBE the reactant lies above the free molecule at this structure, so barriers and rates from that state mean little there."], "doubts": ["Some of these results are doubtful; see the notes after them."], "notes_on_the_results": {"doubts": ["On PET-MAD 6 of 56 starts of SiH2I2* broke up, so it may split where it reaches the slab, as most of those starts put it in a ready hole in the layer. Its state is only the lowest that stayed whole.", "In rev-vdW-DF2 1 of 5 starts of SiH2I2* on the clean face didn't stay as they were. The lowest of those became SiHI2* + H*, 1.28 eV below the given state, which may be short-lived.", "On PET-MAD 29 of 112 starts of SiH2I2* on the clean face broke up, so it may split as it lands. Its state is only the lowest that stayed whole.", "In rev-vdW-DF2 2 of 5 starts of SiHI2* on the clean face didn't stay as they were. The lowest of those became SiHI* + I*, 0.56 eV below the given state, which may be short-lived."]}, "run_times": ["a search for a fragment's layers with the learned potential PET-MAD (208 atoms): 10,047 s on 16 vCPUs (AMD EPYC).", "anneals by molecular dynamics, and relaxations with a learned potential, and not DFT (128 atoms): 137 s on one shared H100.", "relaxations with a learned potential, and not DFT (128 atoms): 2 s on one shared H100.", "rev-vdW-DF2 relaxation of a slab in our DFT code, 5 runs (128 atoms): 119 to 234 s each on 16 vCPUs (AMD EPYC).", "rev-vdW-DF2 single point on a slab in our DFT code, with a search for lower electronic states, 3 runs (128 to 133 atoms): 147 to 433 s each on 16 vCPUs (AMD EPYC, Intel Xeon).", "a search for a fragment's poses with the learned potential PET-MAD (101 atoms): 644 s on 16 vCPUs (AMD EPYC).", "a search for a step's saddles with the learned potential PET-MAD, 2 runs (101 to 133 atoms): 825 to 2,108 s each on 16 vCPUs (AMD EPYC).", "a search for a fragment's poses among spectators with the learned potential PET-MAD (133 atoms): 519 s on 16 vCPUs (Intel Xeon).", "rev-vdW-DF2 search for a saddle and its ends in our DFT code, with the learned potential PET-MAD choosing the steps (133 atoms): 773 s on 16 vCPUs (AMD EPYC).", "r²SCAN+rVV10 single point on a slab in our DFT code, with a search for lower electronic states, 2 runs (128 to 133 atoms): 231 to 257 s each on 16 vCPUs (AMD EPYC, Intel Xeon).", "optB88-vdW single point on a slab in our DFT code, with a search for lower electronic states, 2 runs (128 to 133 atoms): 51 to 58 s each on 16 vCPUs (AMD EPYC).", "RPBE single point on a slab in our DFT code, with a search for lower electronic states, 2 runs (128 to 133 atoms): 38 to 41 s each on 16 vCPUs (AMD EPYC).", "rev-vdW-DF2 force constants of an adsorbate by finite differences in our DFT code (133 atoms): 741 s on 16 vCPUs (AMD EPYC)."]}